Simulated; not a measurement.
{"formula": "Sc2FeC2", "space_group": "Pnma", "property": "band gap", "method": {"name": "HSE06, without phonons or spin–orbit coupling", "program": "dft", "known_error": "In our tests HSE06 closed several narrow gaps, of up to 0.3 eV, and an optical one of 0.75 eV. A zero can also be false where the real crystal has a lower symmetry."}, "notes": ["The remaining notes are on the crystal's structure and ground state.", "r²SCAN puts the magnetic metals Cr, Fe and Co too low in energy beside many of their compounds, so one that has been made can seem unstable, most of all where that element is among its competing phases.", "r²SCAN can give a metal moments that are too large, or that the real one lacks, and can choose the wrong order."], "caution": "The crystal's structure or ground state is in some doubt; see the notes after the results.", "structure": {"cell": {"a": 6.067, "b": 4.687, "c": 9.078}, "sites": [["Sc", "4c", 0.0332, 0.25, 0.2161], ["Sc", "4c", 0.1684, 0.25, 0.5601], ["Fe", "4c", 0.2203, 0.25, 0.8643], ["C", "4c", 0.3216, 0.25, 0.0543], ["C", "4c", 0.4515, 0.25, 0.7352]], "relaxed_in": "r²SCAN", "starting_structure": "a calculated one from the Alexandria database"}, "values": {"band_gap_eV": 0.0}, "ground_state": {"method": "r²SCAN", "program": "dft", "energy_above_hull_meV_per_atom": 70, "band_gap_eV": 0.0, "magnetic_order": "ferrimagnetic"}, "notes_on_the_results": {"notes": ["Neither spin has a gap at the Fermi level in HSE06.", "The remaining notes are on the crystal's structure and ground state.", "In its magnetic order, a distortion shifts atoms by up to 0.03 Å, which is averaged out in the structure that is given."]}, "run_times": {"this_property": ["HSE06 single point with band energies (20 atoms, 64 k-points, bands at 5 k-points, spin-polarised): 1.7 min on 16 vCPUs (AMD EPYC).", "HSE06 single point (20 atoms, 64 k-points, spin-polarised): 67 s on 16 vCPUs (AMD EPYC).", "Together these used 45 vCPU-minutes."]}}